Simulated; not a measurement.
{"formula": "BaRh2Si2", "space_group": "P2_1/c", "property": "orbital make-up of the electronic states", "method": {"name": "r²SCAN, with Löwdin's projections of the states", "program": "our DFT code", "known_error": "In our tests on 61 crystals, our DFT code and VASP agreed within 0.05 eV on a centre and 1 point on a share nine times in ten, but another choice of orbitals often changes a share by 10 to 60% of itself, and typically moves a centre by 0.1 eV, or by 0.3 for an early metal's d and 0.7 for a metal's p."}, "notes": ["Our DFT code projects the states on free atoms' orbitals, made orthogonal by Löwdin's method, and our own script averages over energy, so counts and shares are approximate.", "A shell's centre is the mean energy of the middle 80% of its filled states, over all its element's atoms, and its marks are the means around their 10% and 90% points. Its count includes its share of the bonds, so a formally empty shell has one too.", "Energies are from the Fermi level, and states are counted down to −12 eV, or −17 for Ba 5p and Si 3p. A shell may have gaps between its marks, so its centre is a mean and needn't be a level. Weight in a distant band can pull a mark far out, and the centre too.", "Densities of states are of both spins, and are converged to about 5%, except beside narrow peaks and in dips. Those at the Fermi level are averaged over about 0.1 eV, so beside a steep edge they take in its tail.", "The rest of the states lies in shells that aren't named, such as most elements' outer s, or in no orbital, as between the atoms. Most metals' empty p shells aren't projected on, so their neighbours' counts and shares take in part of that weight.", "The empty d shell of Ba is projected on for the shares, and not for the counts.", "The d shell of Ba is wide enough to take in part of the neighbours' states, so its weight at the Fermi level can be too high.", "These states are calculated without spin–orbit coupling, which would split Ba 5p."], "caution": "The crystal's structure or ground state is in some doubt; see the notes after the results.", "values": {"filled_shells": {"Ba 5p": {"electrons_per_atom": 6.0, "centre_eV": -13.47, "lower_mark_eV": -13.7, "upper_mark_eV": -12.5}, "Rh 4d": {"electrons_per_atom": 8.5, "centre_eV": -3.08, "lower_mark_eV": -5.2, "upper_mark_eV": -1.5}, "Si 3p": {"electrons_per_atom": 2.9, "centre_eV": -3.37, "lower_mark_eV": -6.1, "upper_mark_eV": -0.8}}, "states_at_the_fermi_level_per_eV_per_atom": 0.32, "mean_states_per_eV_per_atom_in_ranges_from_the_fermi_level": {"−1.5 to 0 eV": 0.45, "−0.3 to 0 eV": 0.33, "0 to 0.3 eV": 0.28, "0 to 1.5 eV": 0.44}, "shares_at_the_fermi_level_percent": {"Rh 4d": 34, "Si 3p": 31, "Ba 5d": 22, "the rest": 13}, "states_at_the_fermi_level_per_eV_per_atom_of_its_element": {"Ba 5d": 0.35, "Rh 4d": 0.27, "Si 3p": 0.25}}, "structure": {"cell": {"a": 7.927, "b": 6.72, "c": 7.679, "beta": 91.36}, "sites": [["Ba", "4e", 0.2358, 0.1152, 0.4953], ["Rh", "4e", 0.1391, 0.668, 0.6717], ["Rh", "4e", 0.3785, 0.6032, 0.386], ["Si", "4e", 0.0749, 0.5781, 0.3731], ["Si", "4e", 0.4358, 0.6507, 0.6847]], "relaxed_in": "r²SCAN", "starting_structure": "a calculated one from the Materials Project"}, "ground_state": {"method": "r²SCAN", "program": "our DFT code", "energy_above_hull_meV_per_atom": 0, "magnetic_order": "none"}, "notes_on_the_results": {"notes": ["Within 1.5 eV of the Fermi level the density of states, per eV and atom and averaged over about 0.1 eV, is highest (0.71) at −1.40 eV. Within 1.5 eV of the Fermi level it is lowest (0.24) at −0.50 eV.", "The remaining notes are on the crystal's structure and ground state.", "Learned potentials relaxed some other structures of this formula and put them higher, and DFT didn't calculate them, so one may still be lower."]}, "run_times": {"this_property": ["Our DFT code, r²SCAN single point with density of states, 2 runs (20 atoms, 150 k-points, 810-point k-mesh for the density of states): 57 to 73 s each on 16 vCPUs (AMD EPYC).", "Of these, the runs added for the analysis of the shells (methods run: r²SCAN) used 19 vCPU-minutes.", "Of these, the runs added for the analysis of the Fermi level (methods run: r²SCAN) used 15 vCPU-minutes.", "A calculation may also rest on runs that weren't added for it."]}}